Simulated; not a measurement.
{"formula": "SrInPuO6", "space_group": "P-31c", "property": "effective masses", "method": {"name": "r²SCAN without spin–orbit coupling or phonons, as the bare bands' conductivity masses, averaged over each edge's carriers at 300 K", "program": "The DFT code and BoltzTraP2 26.3.1"}, "notes": ["A carrier's mass is the harmonic mean over directions.", "The distance to the next band is the least at one k-point, among the states within 0.1 eV of the edge.", "A density-of-states mass is that of one band with both spins which would hold as many carriers.", "The moments are held in their order, which a real crystal may have lost at 300 K. Another order, even of nearly the same energy, can halve or double a heavy mass.", "In reality an actinide's 5f bands are much changed by spin–orbit coupling and by correlation, which are left out, so the figures for any edge that is made of them are only a rough guide.", "The remaining notes are on the crystal's structure and ground state.", "A partly filled 5f shell has several states in r²SCAN, and a calculation can end in one that is up to 0.1 eV per atom above the lowest, with another gap and another ranking of the magnetic orders.", "r²SCAN puts the filled 5f levels of plutonium too high and the empty ones too low, so the real gap may be much wider than r²SCAN's, as it was by 1.5 to 2 eV in our tests of three dioxides.", "With spin–orbit coupling a gap in r²SCAN is usually too narrow, so it needn't be nearer the real one than the gap without.", "r²SCAN can choose the wrong magnetic order, or give one to a crystal that really has none."], "caution": "Some of these results are doubtful; see the notes after them.", "values": {"electron_mass_mₑ": 7.8, "electron_masses_by_direction_mₑ": {"in the ab plane": 6.0, "along c": 20}, "electron_density_of_states_mass_mₑ": 4.3, "effective_density_of_conduction_states_at_300_K_per_cm3": 2.3e+20, "conduction_bottom_at": "Γ", "distance_to_the_next_conduction_band_of_its_spin_eV": 0.0, "distance_to_the_conduction_bottom_of_the_other_spin_eV": 0.19, "hole_mass_mₑ": 6.7, "hole_masses_by_direction_mₑ": {"in the ab plane": 12, "along c": 3.6}, "hole_density_of_states_mass_mₑ": 5.4, "effective_density_of_valence_states_at_300_K_per_cm3": 3.1e+20, "valence_top_at": "Γ", "distance_to_the_next_valence_band_of_its_spin_eV": 0.01, "distance_to_the_valence_top_of_the_other_spin_eV": 0.04}, "structure": {"cell": {"a": 5.519, "c": 10.649}, "sites": [["Sr", "2b", 0, 0, 0], ["In", "2c", "1/3", "2/3", 0.25], ["Pu", "2d", "2/3", "1/3", 0.25], ["O", "12i", 0.0232, 0.3749, 0.6444]], "relaxed_in": "r²SCAN", "starting_structure": "a calculated one from the Alexandria database"}, "ground_state": {"method": "r²SCAN", "program": "dft", "energy_above_hull_meV_per_atom": 124, "magnetic_order": "ferromagnetic", "kind_of_order_is_decided_in_this_method": false}, "notes_on_the_results": {"notes": ["The remaining notes are on the crystal's structure and ground state.", "The ground state's moments on plutonium are the spins alone, without the orbital moments that spin–orbit coupling brings. The real moments on plutonium, and their order, may be quite different, or they may vanish.", "The magnetic order is undecided, since the lowest states are too close to rank with confidence.", "The gap depends on the order: in r²SCAN and on the same k-points, another state, with opposed spins and no net moment, has a gap that is 0.06 eV wider."], "on_the_method": {"known_error": "We have no test on magnets or on bands as narrow as its electrons' and holes', whose masses depend strongly on the functional, and whose real carriers often hop as small polarons."}}, "run_times": {"this_property": ["r²SCAN single point with band energies, 5 runs (18 atoms, 196 k-points, spin-polarised): from 28 s (bands at 35 k-points) to 1.9 min (bands at 320 k-points) on 16 vCPUs (Intel Xeon), summing to 5.9 min.", "BoltzTraP2, band interpolation and Boltzmann transport (18 atoms, 27 bands, 247 irreducible k-points): 10 s on 4 vCPUs (AMD EPYC).", "Together these used 95 vCPU-minutes."]}}